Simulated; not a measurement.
{"formula": "BaSrGa4O8", "space_group": "Imm2", "property": "Raman spectrum", "method": {"name": "harmonic modes at Γ, from force constants, Born charges and Raman tensors by perturbation theory in r²SCAN, with Placzek's formula for a powder's areas at 532 nm and 300 K, off resonance", "program": "The DFT code, with our own scripts for the modes, their symmetries and their areas", "known_error": "In our tests on 40 insulators, half of 110 measured Raman lines were met within 1.4%, and nine in ten within 7%; the line of largest area was the one that is measured strongest in 8 of 10 crystals (whose spectra we took from memory), and no efficiency was set against a measured one."}, "notes": ["Strongest means of largest area. Widths aren't calculated, and a narrow line may stand taller.", "Only a few kinds of bond are examined in naming a mode's motion, so it may also stretch others.", "Stability away from Γ wasn't calculated.", "The remaining notes are on the crystal's structure and ground state.", "The gap in r²SCAN is typically 20 to 30% too narrow, by our tests."], "values": {"lines_allowed_by_symmetry": 39, "strongest_line_cm-1": 506, "strongest_line_percent_of_area": 40, "strongest_line_efficiency_1e-9_per_cm_per_sr": 76, "total_efficiency_1e-9_per_cm_per_sr": 190, "lines": [{"frequency_cm-1": 74, "symmetry": "A1", "area_percent_of_strongest": 5, "kinetic_energy_and_motion": "Ba 78%"}, {"frequency_cm-1": 82, "symmetry": "B2", "area_percent_of_strongest": 1, "kinetic_energy_and_motion": "Ba 64%, Sr 18%"}, {"frequency_cm-1": 92, "symmetry": "B1", "area_percent_of_strongest": 1, "kinetic_energy_and_motion": "Ba 73%, Ga 16%"}, {"frequency_cm-1": 111, "symmetry": "A1", "area_percent_of_strongest": 5, "kinetic_energy_and_motion": "O 53%, Sr 32%"}, {"frequency_cm-1": 116, "symmetry": "B1", "area_percent_of_strongest": 3, "kinetic_energy_and_motion": "Sr 59%, O 29%"}, {"frequency_cm-1": 131, "symmetry": "A2", "area_percent_of_strongest": "<1", "kinetic_energy_and_motion": "Ga 83%, O 17%"}, {"frequency_cm-1": 131, "symmetry": "B2", "area_percent_of_strongest": 4, "kinetic_energy_and_motion": "O 32%, Ga 29%, Sr 27%"}, {"frequency_cm-1": 145, "symmetry": "A2", "area_percent_of_strongest": "<1", "kinetic_energy_and_motion": "Ga 87%"}, {"frequency_cm-1": 167, "symmetry": "B2", "area_percent_of_strongest": "<1", "kinetic_energy_and_motion": "O 88%"}, {"frequency_cm-1": 174, "symmetry": "A1", "area_percent_of_strongest": 1, "kinetic_energy_and_motion": "Sr 37%, O 34%, Ga 28%"}, {"frequency_cm-1": 178, "symmetry": "B1", "area_percent_of_strongest": "<1", "kinetic_energy_and_motion": "O 59%, Ga 33%"}, {"frequency_cm-1": 183, "symmetry": "A2", "area_percent_of_strongest": 2, "kinetic_energy_and_motion": "Ga 74%, O 26%"}, {"frequency_cm-1": 190, "symmetry": "B2", "area_percent_of_strongest": 3, "kinetic_energy_and_motion": "Ga 35%, Sr 35%, O 30%"}, {"frequency_cm-1": 223, "symmetry": "B1", "area_percent_of_strongest": 1, "kinetic_energy_and_motion": "Ga 44%, O 40%, Sr 15%"}, {"frequency_cm-1": 224, "symmetry": "A1", "area_percent_of_strongest": 3, "kinetic_energy_and_motion": "O 86%"}, {"frequency_cm-1": 227, "symmetry": "A2", "area_percent_of_strongest": 13, "kinetic_energy_and_motion": "O 87%"}, {"frequency_cm-1": 249, "symmetry": "A1", "area_percent_of_strongest": 16, "kinetic_energy_and_motion": "Ga 68%, O 27%"}, {"frequency_cm-1": 250, "symmetry": "B2", "area_percent_of_strongest": 2, "kinetic_energy_and_motion": "Ga 76%, O 21%"}, {"frequency_cm-1": 260, "symmetry": "B1", "area_percent_of_strongest": 3, "kinetic_energy_and_motion": "Ga 62%, O 37%"}, {"frequency_cm-1": 288, "symmetry": "A1", "area_percent_of_strongest": 3, "kinetic_energy_and_motion": "O 60%, Ga 39%"}, {"frequency_cm-1": 304, "symmetry": "B1", "area_percent_of_strongest": 3, "kinetic_energy_and_motion": "O 62%, Ga 34%"}, {"frequency_cm-1": 332, "symmetry": "B2", "area_percent_of_strongest": "<1", "kinetic_energy_and_motion": "O 80%, Ga 17%"}, {"frequency_cm-1": 334, "symmetry": "A1", "area_percent_of_strongest": 10, "kinetic_energy_and_motion": "O 79%, Ga 21%"}, {"frequency_cm-1": 394, "symmetry": "A1", "area_percent_of_strongest": 26, "kinetic_energy_and_motion": "O 74%, Ga 26%"}, {"frequency_cm-1": 401, "symmetry": "B2", "area_percent_of_strongest": 3, "kinetic_energy_and_motion": "O 56%, Ga 44%"}, {"frequency_cm-1": 477, "symmetry": "A2", "area_percent_of_strongest": 5, "kinetic_energy_and_motion": "O 88%; stretches Ga–O"}, {"frequency_cm-1": 501, "symmetry": "B1", "area_percent_of_strongest": 18, "kinetic_energy_and_motion": "O 78%, Ga 22%; stretches Ga–O"}, {"frequency_cm-1": 506, "symmetry": "A1", "area_percent_of_strongest": 100, "kinetic_energy_and_motion": "O 93%; stretches Ga–O"}, {"frequency_cm-1": 525, "symmetry": "A1", "area_percent_of_strongest": 3, "kinetic_energy_and_motion": "O 78%, Ga 22%; stretches Ga–O"}, {"frequency_cm-1": 532, "symmetry": "B2", "area_percent_of_strongest": "<1", "kinetic_energy_and_motion": "O 78%, Ga 22%; stretches Ga–O"}, {"frequency_cm-1": 547, "symmetry": "B1", "area_percent_of_strongest": "<1", "kinetic_energy_and_motion": "O 78%, Ga 22%; stretches Ga–O"}, {"frequency_cm-1": 651, "symmetry": "B2", "area_percent_of_strongest": 1, "kinetic_energy_and_motion": "O 89%; stretches Ga–O"}, {"frequency_cm-1": 657, "symmetry": "A2", "area_percent_of_strongest": "<1", "kinetic_energy_and_motion": "O 89%; stretches Ga–O"}, {"frequency_cm-1": 664, "symmetry": "A2", "area_percent_of_strongest": 4, "kinetic_energy_and_motion": "O 87%; stretches Ga–O"}, {"frequency_cm-1": 675, "symmetry": "B1", "area_percent_of_strongest": "<1", "kinetic_energy_and_motion": "O 92%; stretches Ga–O"}, {"frequency_cm-1": 678, "symmetry": "A1", "area_percent_of_strongest": 4, "kinetic_energy_and_motion": "O 90%; stretches Ga–O"}, {"frequency_cm-1": 714, "symmetry": "B2", "area_percent_of_strongest": "<1", "kinetic_energy_and_motion": "O 97%; stretches Ga–O"}, {"frequency_cm-1": 788, "symmetry": "B1", "area_percent_of_strongest": 2, "kinetic_energy_and_motion": "O 95%; stretches Ga–O"}, {"frequency_cm-1": 792, "symmetry": "A2", "area_percent_of_strongest": "<1", "kinetic_energy_and_motion": "O 94%; stretches Ga–O"}], "optical_modes_by_where_symmetry_allows_them": {"Raman": "8A2", "Raman and infrared": "11A1 + 10B1 + 10B2"}, "mean_electronic_permittivity": 3.26}, "structure": {"cell": {"a": 8.446, "b": 9.281, "c": 5.239}, "sites": [["Ba", "2a", 0, 0, 0], ["Sr", "2b", 0, 0.5, 0.4354], ["Ga", "8e", 0.2068, 0.3324, 0.9613], ["O", "4c", 0.2026, 0, 0.5822], ["O", "4d", 0, 0.3223, 0.0701], ["O", "8e", 0.2131, 0.3319, 0.6098]], "relaxed_in": "r²SCAN", "starting_structure": "a calculated one, made by putting other elements into a structure from the Materials Project or the Crystallography Open Database and relaxing it with the learned potential PET-OMat"}, "ground_state": {"method": "r²SCAN", "program": "dft", "energy_above_hull_meV_per_atom": 0, "magnetic_order": "none"}, "notes_on_the_results": {"notes": ["In the vibration at 506 cm⁻¹, with the largest move of an atom taken as 0.1 Å, the first-order changes of length include −0.02 to +0.07 Å for Ga–O (1.84 to 1.85 Å long), −0.09 to 0.00 Å for Sr–O (2.53 to 2.55 Å long, and changing most at 2.55) and −0.09 to 0.00 Å for Ba–O (2.78 to 3.01 Å long, and changing most at 2.78).", "For the three strongest lines, the sites with at least 15% of the kinetic energy are: O3 (68%) and O1 (25%) in the A1 line at 506 cm⁻¹; O2 (68%) and Ga (26%) in the A1 line at 394 cm⁻¹; O1 (76%) and Ga (22%) in the B1 line at 501 cm⁻¹. An element's sites are numbered in the structure's order.", "Polar modes are given at their transverse frequencies, with only the Raman area that is scattered within about 15 cm⁻¹ of those. Their longitudinal and oblique waves scatter at other frequencies, up to 819 cm⁻¹, and are left out of the lines, the total and the shares."]}, "run_times": {"this_property": ["r²SCAN DFPT Γ-point phonons, permittivity and Born charges with their ground state (14 atoms, 45 k-points, further k-points of its own for the field's response): 36 s on 16 vCPUs (AMD EPYC).", "r²SCAN DFPT Raman tensors and χ⁽²⁾ with their ground state (14 atoms, 3×3×3 k-mesh, 5×5×5 k-mesh for the density and further k-points of its own for the field's response): 54 s on 16 vCPUs (AMD EPYC).", "Together these used 24 vCPU-minutes."]}}